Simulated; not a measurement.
{"formula": "ZrTaVO6", "space_group": "P4_2nm", "property": "electronic permittivity and Born charges", "method": {"name": "HSE06 perturbation theory, with the ions held, on the structure from r²SCAN+U (U = 1 eV on V), in its magnetic order and averaged over that order's domains", "program": "dft", "known_error": "In our tests of HSE06 on 15 magnetic insulators, beside four in which it gave no value or didn't finish, the electronic permittivity was typically 6% from the measured one, and no crystal's mean error was much over 10%, except in two compounds of Eu, whose values were 20 and 51% too high."}, "notes": ["The indices and the reflectance, at normal incidence, hold well below the gap and above the vibrations, and the polarisability is by Clausius and Mossotti's relation. A single permittivity is a mean over directions, and the single index and the reflectance follow from the mean electronic permittivity. The principal indices are listed lowest first, and the birefringence is their spread.", "Tensors have x along a and y in the plane of a and b, and a Born tensor is that of the atom at its site's listed position, with a row for each direction of the field. An element's sites are numbered in the structure's order.", "The structure's stability wasn't tested in HSE06.", "The values leave out spin–orbit coupling.", "The remaining notes are on the crystal's structure and ground state.", "In our tests on oxides, the gap in r²SCAN with a U missed measured ones by 0.5 eV on average, and was about as often too wide as too narrow.", "r²SCAN+U can choose the wrong magnetic order, or give one to a crystal that really has none."], "caution": "The crystal's structure or ground state is in some doubt; see the notes after the results.", "values": {"electronic_permittivity": 4.77, "refractive_index": 2.19, "principal_refractive_indices": [2.154, 2.154, 2.247], "birefringence": 0.093, "reflectance_below_the_gap": 0.138, "electronic_polarisability_Å3_per_formula_unit": 14.0, "electronic_permittivity_tensor": [[4.64, 0, 0], [0, 4.64, 0], [0, 0, 5.05]], "born_charges_e": [{"site": "Zr", "mean": 5.81, "tensor": [[5.54, -0.64, 0], [-0.64, 5.54, 0], [0, 0, 6.34]]}, {"site": "Ta", "mean": 7.17, "tensor": [[6.91, -0.77, 0], [-0.77, 6.91, 0], [0, 0, 7.69]]}, {"site": "V", "mean": 3.89, "tensor": [[3.84, -0.82, 0], [-0.82, 3.84, 0], [0, 0, 3.99]]}, {"site": "O1", "mean": -2.8, "tensor": [[-2.63, -1.33, -0.48], [-1.33, -2.63, -0.48], [-0.27, -0.27, -3.13]]}, {"site": "O2", "mean": -2.81, "tensor": [[-2.56, -1.27, 0.35], [-1.27, -2.56, 0.35], [0.26, 0.26, -3.31]]}, {"site": "O3", "mean": -2.83, "tensor": [[-2.95, -1.67, 0.17], [-1.67, -2.95, 0.17], [0.12, 0.12, -2.57]]}]}, "structure": {"cell": {"a": 4.743, "c": 9.355}, "sites": [["Zr", "2a", 0, 0, 0], ["Ta", "2a", 0, 0, 0.3367], ["V", "2a", 0, 0, 0.67], ["O", "4c", 0.1898, 0.1898, 0.4998], ["O", "4c", 0.1983, 0.1983, 0.1783], ["O", "4c", 0.2034, 0.2034, 0.8324]], "relaxed_in": "r²SCAN+U (U = 1 eV on V)", "starting_structure": "a calculated one from the Alexandria database"}, "ground_state": {"method": "r²SCAN+U", "program": "dft", "energy_above_hull_meV_per_atom": 35, "magnetic_order": "antiferromagnetic", "kind_of_order_is_decided_in_this_method": false}, "notes_on_the_results": {"notes": ["The remaining notes are on the crystal's structure and ground state.", "The magnetic order is undecided, since the lowest states are too close to rank with confidence.", "The gap depends on the order: in r²SCAN+U and on the same k-points, another state, with a net moment of 2.0 μB per formula unit, has a gap that is 0.09 eV narrower."]}, "run_times": {"this_property": ["HSE06 single point (36 atoms, 12 k-points, spin-polarised): 12 min on 16 vCPUs (AMD EPYC).", "HSE06 DFPT permittivity and Born charges with their ground state (36 atoms, 12 k-points, further k-points of its own for the field's response, spin-polarised): 9.0 min on 32 vCPUs (AMD EPYC).", "Together these used 8.1 vCPU-hours."]}}